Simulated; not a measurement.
{"series": "Ions by the loss of Cl from MoOₙMeCl, in the gas", "what_changes": "the number of O ligands, n", "about": "These values are gathered from the members' own records, and the series may have further members that aren't given here. A pair of members is compared in the methods that have both. The methods disagree on it if two put it in opposite orders, each by more than any stated margin, and it's otherwise too close to tell if one is within that margin. Signs are counted likewise. A percentage is null where the mean size is within the margin. Agreement between methods doesn't show that they're right.", "quantities": [{"quantity": "the threshold at 0 K of dissociative attachment, with the electron on what is lost, in eV", "methods_and_checks": ["A threshold is the least energy that an electron has to bring for the parts at rest, with no barrier or resonance calculated, and a negative one means that the step gives out energy. Single points in PySCF, in a triple-zeta basis with diffuse functions (quadruple zeta for CCSD(T)), on ωB97X-D3(BJ) structures, with a shared spin–orbit shift and, unless the value is vertical, zero-point energy. A member may never have been made. Each ion has the lowest form that any start reached. Other isomers weren't searched for, and may lie lower. Thresholds of attachment aren't checked against measurements."], "members": [{"member": "e⁻ + MoMeCl → MoMe + Cl⁻", "ωB97M-V": 0.51, "PBE0-D3(BJ)": 0.48, "r²SCAN-D4": 0.48, "B2GP-PLYP-D3(BJ)": 0.55, "CCSD(T)": 0.48}, {"member": "e⁻ + Mo(O)MeCl → Mo(O)Me + Cl⁻", "ωB97M-V": 1.08, "PBE0-D3(BJ)": 1.11, "r²SCAN-D4": 1.12, "B2GP-PLYP-D3(BJ)": 1.2, "CCSD(T)": 1.13}, {"member": "e⁻ + MoO2MeCl → MoO2Me + Cl⁻", "ωB97M-V": 0.87, "PBE0-D3(BJ)": 0.99, "r²SCAN-D4": 1.07, "B2GP-PLYP-D3(BJ)": 1.14, "CCSD(T)": 1.02}], "agreement": {"margin": 0.05, "all methods": {"on_each_member's_sign": {"agree": 3, "disagree": 0}, "on_each_pair's_order": {"agree": 2, "disagree": 0, "too_close_to_tell": 1}}, "PBE0-D3(BJ) against ωB97M-V": {"on_each_member's_sign": {"agree": 3, "disagree": 0}, "on_each_pair's_order": {"agree": 3, "disagree": 0}, "mean_difference": 0.04, "mean_absolute_difference_as_percent_of_the_mean_size": 7.3, "mean_absolute_difference_in_changes_between_members_as_percent_of_their_mean_size": 26.3}, "r²SCAN-D4 against ωB97M-V": {"on_each_member's_sign": {"agree": 3, "disagree": 0}, "on_each_pair's_order": {"agree": 2, "disagree": 0, "too_close_to_tell": 1}, "mean_difference": 0.07, "mean_absolute_difference_as_percent_of_the_mean_size": 11.0, "mean_absolute_difference_in_changes_between_members_as_percent_of_their_mean_size": 40.4}, "B2GP-PLYP-D3(BJ) against ωB97M-V": {"on_each_member's_sign": {"agree": 3, "disagree": 0}, "on_each_pair's_order": {"agree": 3, "disagree": 0}, "mean_difference": 0.143, "mean_absolute_difference_as_percent_of_the_mean_size": 17.5, "mean_absolute_difference_in_changes_between_members_as_percent_of_their_mean_size": 40.4}, "CCSD(T) against ωB97M-V": {"on_each_member's_sign": {"agree": 3, "disagree": 0}, "on_each_pair's_order": {"agree": 3, "disagree": 0}, "mean_difference": 0.0567, "mean_absolute_difference_as_percent_of_the_mean_size": 9.3, "mean_absolute_difference_in_changes_between_members_as_percent_of_their_mean_size": 31.6}}}, {"quantity": "the threshold at 0 K of dissociative ionisation, in eV", "methods_and_checks": ["A threshold is the least energy that an electron has to bring for the parts at rest, with no barrier or resonance calculated, and a negative one means that the step gives out energy. Single points in PySCF, in a triple-zeta basis with diffuse functions (quadruple zeta for CCSD(T)), on ωB97X-D3(BJ) structures, with a shared spin–orbit shift and, unless the value is vertical, zero-point energy. A member may never have been made. Each ion has the lowest form that any start reached. Other isomers weren't searched for, and may lie lower. The check that follows covers only the members that are marked as within it. On 16 measured thresholds of dissociative ionisation (of halomethanes, three hydrides and three carbonyls), ωB97M-V is off by a mean of 0.25 eV (2.1%), which passes the limit of 3% that was set beforehand, as do its trends."], "members": [{"member": "e⁻ + MoMeCl → MoMe⁺ + Cl + 2 e⁻", "ωB97M-V": 11.26, "PBE0-D3(BJ)": 11.35, "r²SCAN-D4": 11.6, "B2GP-PLYP-D3(BJ)": 11.31, "CCSD(T)": 11.36}, {"member": "e⁻ + Mo(O)MeCl → Mo(O)Me⁺ + Cl + 2 e⁻", "ωB97M-V": 12.18, "PBE0-D3(BJ)": 12.19, "r²SCAN-D4": 12.28, "B2GP-PLYP-D3(BJ)": 12.13, "CCSD(T)": 12.17}, {"member": "e⁻ + MoO2MeCl → MoO2Me⁺ + Cl + 2 e⁻", "ωB97M-V": 13.1, "PBE0-D3(BJ)": 13.09, "r²SCAN-D4": 13.15, "B2GP-PLYP-D3(BJ)": 12.95, "CCSD(T)": 13.02}], "agreement": {"margin": 0.05, "all methods": {"on_each_member's_sign": {"agree": 3, "disagree": 0}, "on_each_pair's_order": {"agree": 3, "disagree": 0}}, "PBE0-D3(BJ) against ωB97M-V": {"on_each_member's_sign": {"agree": 3, "disagree": 0}, "on_each_pair's_order": {"agree": 3, "disagree": 0}, "mean_difference": 0.03, "mean_absolute_difference_as_percent_of_the_mean_size": 0.3, "mean_absolute_difference_in_changes_between_members_as_percent_of_their_mean_size": 5.4}, "r²SCAN-D4 against ωB97M-V": {"on_each_member's_sign": {"agree": 3, "disagree": 0}, "on_each_pair's_order": {"agree": 3, "disagree": 0}, "mean_difference": 0.163, "mean_absolute_difference_as_percent_of_the_mean_size": 1.3, "mean_absolute_difference_in_changes_between_members_as_percent_of_their_mean_size": 15.8}, "B2GP-PLYP-D3(BJ) against ωB97M-V": {"on_each_member's_sign": {"agree": 3, "disagree": 0}, "on_each_pair's_order": {"agree": 3, "disagree": 0}, "mean_difference": -0.05, "mean_absolute_difference_as_percent_of_the_mean_size": 0.7, "mean_absolute_difference_in_changes_between_members_as_percent_of_their_mean_size": 10.9}, "CCSD(T) against ωB97M-V": {"on_each_member's_sign": {"agree": 3, "disagree": 0}, "on_each_pair's_order": {"agree": 3, "disagree": 0}, "mean_difference": 0.00333, "mean_absolute_difference_as_percent_of_the_mean_size": 0.5, "mean_absolute_difference_in_changes_between_members_as_percent_of_their_mean_size": 9.8}}}, {"quantity": "the threshold at 0 K of dissociative attachment, with the electron on what remains, in eV", "methods_and_checks": ["A threshold is the least energy that an electron has to bring for the parts at rest, with no barrier or resonance calculated, and a negative one means that the step gives out energy. Single points in PySCF, in a triple-zeta basis with diffuse functions (quadruple zeta for CCSD(T)), on ωB97X-D3(BJ) structures, with a shared spin–orbit shift and, unless the value is vertical, zero-point energy. A member may never have been made. Each ion has the lowest form that any start reached. Other isomers weren't searched for, and may lie lower. Thresholds of attachment aren't checked against measurements."], "members": [{"member": "e⁻ + MoMeCl → MoMe⁻ + Cl", "note": "In the reference determinant of B2GP-PLYP-D3(BJ), MoMe⁻ is a mixture of spins (⟨S²⟩ is 6.60, against 6.00 for a pure quintet), which makes B2GP-PLYP-D3(BJ) less sure.", "ωB97M-V": 3.52, "PBE0-D3(BJ)": 3.64, "r²SCAN-D4": 3.69, "B2GP-PLYP-D3(BJ)": 3.61, "CCSD(T)": 3.37}, {"member": "e⁻ + Mo(O)MeCl → Mo(O)Me⁻ + Cl", "note": "The methods disagree on the spin of Mo(O)Me⁻: the quintet is lower in PBE0-D3(BJ) and r²SCAN-D4, by up to 0.16 eV. The relaxed Mo(O)Me⁻ is taken as the triplet in every method. In the reference determinant of B2GP-PLYP-D3(BJ), Mo(O)Me⁻ is a mixture of spins (⟨S²⟩ is 2.21, against 2.00 for a pure triplet), which makes B2GP-PLYP-D3(BJ) less sure.", "ωB97M-V": 3.59, "PBE0-D3(BJ)": 3.75, "r²SCAN-D4": 3.82, "B2GP-PLYP-D3(BJ)": 3.73, "CCSD(T)": 3.51}, {"member": "e⁻ + MoO2MeCl → MoO2Me⁻ + Cl", "note": "The singlet of MoO2Me⁻ lies too close to its triplet to be sure of its spin.", "ωB97M-V": 2.47, "PBE0-D3(BJ)": 2.63, "r²SCAN-D4": 2.91, "B2GP-PLYP-D3(BJ)": 2.95, "CCSD(T)": 2.67}], "agreement": {"margin": 0.05, "all methods": {"on_each_member's_sign": {"agree": 3, "disagree": 0}, "on_each_pair's_order": {"agree": 3, "disagree": 0}}, "PBE0-D3(BJ) against ωB97M-V": {"on_each_member's_sign": {"agree": 3, "disagree": 0}, "on_each_pair's_order": {"agree": 3, "disagree": 0}, "mean_difference": 0.147, "mean_absolute_difference_as_percent_of_the_mean_size": 4.6, "mean_absolute_difference_in_changes_between_members_as_percent_of_their_mean_size": 3.6}, "r²SCAN-D4 against ωB97M-V": {"on_each_member's_sign": {"agree": 3, "disagree": 0}, "on_each_pair's_order": {"agree": 3, "disagree": 0}, "mean_difference": 0.28, "mean_absolute_difference_as_percent_of_the_mean_size": 8.8, "mean_absolute_difference_in_changes_between_members_as_percent_of_their_mean_size": 24.1}, "B2GP-PLYP-D3(BJ) against ωB97M-V": {"on_each_member's_sign": {"agree": 3, "disagree": 0}, "on_each_pair's_order": {"agree": 3, "disagree": 0}, "mean_difference": 0.237, "mean_absolute_difference_as_percent_of_the_mean_size": 7.4, "mean_absolute_difference_in_changes_between_members_as_percent_of_their_mean_size": 34.8}, "CCSD(T) against ωB97M-V": {"on_each_member's_sign": {"agree": 3, "disagree": 0}, "on_each_pair's_order": {"agree": 3, "disagree": 0}, "mean_difference": -0.01, "mean_absolute_difference_as_percent_of_the_mean_size": 4.5, "mean_absolute_difference_in_changes_between_members_as_percent_of_their_mean_size": 31.2}}}]}